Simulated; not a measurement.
{"formula": "Sr3Pt3Al2", "space_group": "Pnma", "property": "relaxed structure and formation energy", "method": {"name": "r²SCAN", "program": "our DFT code", "known_error": "On alloys and other crystals with few anions or none in our tests, it missed measured formation enthalpies by 0.05 eV per atom and volumes by 1.5% on average. Its competing phases and elements may have used any of our builds. Put on one zero, their energies agreed within 0.13 meV per atom in nine of ten, but about one magnetic run in fifty ended in another state."}, "notes": ["A learned potential took the relaxation's first steps, and DFT finished it. No distortion of lower symmetry was looked for, except any that an order of spins or orbitals brings, so the crystal may be unstable against one.", "The values with spin–orbit coupling rest on a further run, with no atom moved. All the others leave it out. In our tests on six compounds, our DFT code and VASP differed by 0.01 eV per atom on average in the coupling's effect on the formation energy.", "The hull is built from a list of measured and predicted phases of these elements, in the same method. Most of those were relaxed by a learned potential and then loosely by DFT, which in a few left the potential's cell as it was.", "In our tests the cohesive energies of 22 transition metals missed by 0.4 eV per atom on average, and a compound carries its elements' errors in proportion.", "The states at the Fermi level are averaged over about 0.1 eV.", "A label such as Sr1 counts that element's sites, in the structure's order.", "The formation energy is relative to fcc Sr (ferromagnetic in r²SCAN, unlike the real metal; the moments lower that metal by about 8 meV per Sr atom), fcc Pt and fcc Al.", "Our list of phases has no other structure of this formula, so none was compared."], "values": {"formation_energy_eV_per_atom": -0.96, "energy_above_hull_meV_per_atom": 2, "cohesive_energy_eV_per_atom": 4.66, "band_gap_eV": 0.0, "states_at_fermi_level_per_eV_per_atom": 0.3, "unenhanced_sommerfeld_coefficient_mJ_per_K2_per_mol_of_atoms": 0.72, "density_g_per_cm3": 7.69, "volume_Å3_per_atom": 24.34, "magnetic_order": "none", "formation_energy_with_spin_orbit_eV_per_atom": -0.927, "band_gap_with_spin_orbit_eV": 0.0, "states_at_fermi_level_with_spin_orbit_per_eV_per_atom": 0.3, "dimensions_of_bonding": 3, "is_polar": false, "nearest_neighbours_Å": {"Pt–Al": 2.48, "Sr–Pt": 2.99}, "neighbours": {"Sr1": "5 Pt (4 at 2.99 to 3.09 and 1 at 3.78 Å), 4 Al (2 at 3.35 and 2 at 3.42 Å) and 4 Sr (2 at 3.81 and 2 at 3.89 Å)", "Sr2": "7 Pt at 3.08 to 3.78 Å, 4 Al at 3.30 to 3.58 Å and 3 Sr (1 at 3.74, 1 at 3.81 and 1 at 3.89 Å)", "Pt1": "2 Al at 2.64 Å (129° apart) and 7 Sr (6 at 2.99 to 3.35 and 1 at 3.78 Å)", "Pt2": "3 Al (1 at 2.48, 1 at 2.52 and 1 at 2.53 Å), 5 Sr at 3.08 to 3.55 Å and 1 Pt at 3.13 Å", "Al": "4 Pt at 2.48 to 2.64 Å and 6 Sr at 3.30 to 3.58 Å"}, "shortest_distances_of_other_pairs_Å": {"Al–Al": 3.96}, "lowest_mixture_of_other_formulas": [{"formula": "Sr2Pt2Al", "space_group": "C2/c", "share_of_atoms": 0.625, "formation_energy_eV_per_atom": -0.971, "structure_is_by_analogy": true}, {"formula": "SrPtAl", "space_group": "P4/nmm", "share_of_atoms": 0.375, "formation_energy_eV_per_atom": -0.947, "structure_is_from": "Alexandria"}], "energy_above_that_mixture_meV_per_atom": 2}, "structure": {"cell": {"a": 8.081, "b": 15.017, "c": 6.418}, "sites": [["Sr", "4c", 0.16, 0.25, 0.1007], ["Sr", "8d", -0.0113, 0.6075, 0.353], ["Pt", "4c", 0.3082, 0.25, 0.5423], ["Pt", "8d", 0.1539, 0.0441, 0.1054], ["Al", "8d", 0.1443, 0.5919, 0.8742]], "relaxed_in": "r²SCAN", "before_relaxation": {"source": "a guess, made by putting other elements into another crystal's structure, and relaxing or resizing it with learned potentials", "space_group": "Pnma", "cell": {"a": 8.085, "b": 14.927, "c": 6.5}, "sites": [["Sr", "4c", 0.1434, 0.25, 0.1088], ["Sr", "8d", 0.0011, 0.6082, 0.3508], ["Pt", "4c", 0.2954, 0.25, 0.5446], ["Pt", "8d", 0.1431, 0.0457, 0.1027], ["Al", "8d", 0.158, 0.5898, 0.8719]]}}, "notes_on_the_results": {"notes": ["The relaxed crystal is itself among the listed phases, one built by analogy with a form of Sr₃Pt₃Ga₂.", "No lower state came from starting with parallel spins."]}, "run_times": {"relaxation_and_ground_state": ["The learned potential PET-MAD, first guess at the structure, which DFT may not use (32 atoms): 14 s on 4 vCPUs (Intel Xeon).", "Our DFT code, r²SCAN single point, 5 runs (32 atoms): from 22 s (48 k-points, light settings) to 67 s (126 k-points) on 16 vCPUs (Intel Xeon), summing to 3.5 min.", "Our DFT code, r²SCAN relaxation (32 atoms, 60 k-points, 6 steps): 66 s on 16 vCPUs (Intel Xeon).", "Our DFT code, r²SCAN single point with band energies (32 atoms, 60 k-points, bands at 80 k-points): 78 s on 16 vCPUs (Intel Xeon).", "Our DFT code, r²SCAN single point with density of states (32 atoms, 30 k-points, 240-point k-mesh for the density of states): 35 s on 16 vCPUs (AMD EPYC).", "Our DFT code, r²SCAN+SOC single point with density of states (32 atoms, 30 k-points, 240-point k-mesh for the density of states): 2.6 min on 16 vCPUs (Intel Xeon).", "Together these used 2.5 vCPU-hours."]}}